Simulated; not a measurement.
{"formula": "Pd2HfGa", "space_group": "Fm-3m", "property": "the formation energy and the cohesive energy", "method": {"name": "the RPA on formation and cohesion, starting from the crystal as relaxed in r²SCAN", "program": "VASP 6.6.1", "as_run": ["VASP calculated the energy by the RPA, with exact exchange, on r²SCAN's orbitals, for the structure that r²SCAN relaxed, and moved no atom."], "by_quantity": ["formation energy, cohesive energy: RPA"], "in_general": "Exact exchange plus correlation in the random-phase approximation (RPA), on r²SCAN's orbitals, for the relaxed crystal, its elements and most free atoms, without vibrations. It takes metals and magnets. In our tests it missed 41 measured formation enthalpies by 0.05 eV per atom on average, and r²SCAN by 0.07. Twelve light insulators' cohesive energies were 0.1 to 0.4 eV per atom below the measurements in Goldzak et al. (2022). VASP gives the exchange and correlation energies. In a second check, our DFT code repeats them for the crystal and most elements, but no free atom. Our own scripts combine and extrapolate runs with several cutoffs, k-meshes, boxes and frozen cores.", "caveats": ["The error is judged from the changes with the k-mesh and from tests against a second program. The cohesive energy's error also has an allowance for the free atoms, which is largest, and partly a guess, for an open d shell. Both errors leave out the RPA's own error.", "The RPA's orbitals, r²SCAN's and not PBEsol's, were chosen here partly because they matched measured energies and volumes slightly better, in tests that may have included this crystal."]}, "notes": ["VASP calculated the energy by the RPA, with exact exchange, on r²SCAN's orbitals, for the structure that r²SCAN relaxed, and moved no atom.", "The exact exchange has a correction for the frozen outer core of Ga, from separate runs with and without those shells in the valence.", "The error is judged from the changes with the k-mesh and from tests against a second program. The cohesive energy's error also has an allowance for the free atoms, which is largest, and partly a guess, for an open d shell. Both errors leave out the RPA's own error. The calculations went as far as 125 k-points for Pd₂HfGa, with reduced cutoffs on the finest mesh."], "values": {"formation_energy_by_the_RPA_in_eV_per_atom": -0.76, "cohesive_energy_by_the_RPA_in_eV_per_atom": 4.81}, "structure": {"cell": {"a": 6.375}, "sites": [["Pd", "8c", 0.25, 0.25, 0.25], ["Hf", "4a", 0, 0, 0], ["Ga", "4b", 0.5, 0.5, 0.5]], "relaxed_in": "r²SCAN", "starting_structure": "a calculated one from the Alexandria database"}, "notes_on_the_results": {"notes": ["Formation energy by the RPA: −0.76 ± 0.03 eV per atom, from fcc Pd (space group Fm-3m), hcp Hf (space group P6_3/mmc) and α-Ga (space group Cmce), whose energies were found beforehand. Solid Pd, Hf and Ga are as r²SCAN+rVV10 relaxed them.", "r²SCAN itself gives a formation energy of −0.742 eV per atom. From the RPA's forms of the elements, without the false moments that it gives metallic Pd, it would give about −0.75.", "Cohesive energy by the RPA: 4.81 ± 0.10 eV per atom, from free atoms, without zero-point motion. For comparison, it gives 3.57 for fcc Pd, 6.3 ± 0.3 for hcp Hf and 2.72 for α-Ga, in eV per atom.", "r²SCAN itself gives a cohesive energy of 5.09 eV per atom. On the same structure as the RPA, exact exchange alone gives 1.6 eV per atom. All of these leave out spin–orbit coupling, which lowers a free atom of Hf, whose shell is open. That alone would make a measured cohesive energy lower."], "on_the_method": {"uncertainty_of_the_calculation": {"formation energy": "0.03 eV per atom", "cohesive energy": "0.1 eV per atom"}}}, "run_times": {"this_calculation": ["Choice of k-meshes: 1 s on 4 vCPUs (Intel Xeon).", "VASP, r²SCAN ground state (4 atoms, 18×18×18 k-mesh): 2.3 min on 16 vCPUs (Intel Xeon).", "VASP, RPA@r²SCAN total energy with its ground state (4 atoms, 3×3×3 k-mesh, 540 eV cutoff, all bands, 360 eV response cutoff): 8.1 min on 32 vCPUs (AMD EPYC).", "VASP, EXX@r²SCAN energy with its ground state, 2 runs (4 atoms, 3×3×3 k-mesh): 29 to 31 s each on 16 vCPUs.", "VASP, RPA@r²SCAN total energy at reduced cutoffs with its ground state, 2 runs (4 atoms, 400 eV cutoff, bands to 218 eV, 149 eV response cutoff): 2.4 min (3×3×3 k-mesh) and 4.5 min (4×4×4 k-mesh) on 16 vCPUs (AMD EPYC).", "VASP, RPA@r²SCAN total energy at reduced cutoffs with its ground state (4 atoms, 5×5×5 k-mesh, 400 eV cutoff, bands to 218 eV, 149 eV response cutoff): 9.9 min on 32 vCPUs (AMD EPYC).", "Together these used 12 vCPU-hours."]}}